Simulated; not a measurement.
{"formula": "CaScZn2", "space_group": "P4/mmm", "property": "orbital make-up of the electronic states", "method": {"name": "r²SCAN, with Löwdin's projections of the states", "program": "our DFT code", "known_error": "In our tests on 61 crystals, our DFT code and VASP agreed within 0.05 eV on a centre and 1 point on a share nine times in ten, but another choice of orbitals often changes a share by 10 to 60% of itself, and typically moves a centre by 0.1 eV, or by 0.3 for an early metal's d and 0.7 for a metal's p."}, "notes": ["Our DFT code projects the states on free atoms' orbitals, made orthogonal by Löwdin's method, and our own script averages over energy, so counts and shares are approximate.", "A shell's centre is the mean energy of the middle 80% of its filled states, over all its element's atoms, and its marks are the means around their 10% and 90% points. Its count includes its share of the bonds, so a formally empty shell has one too.", "In our tests against measurement (in arXiv:1505.05245 and arXiv:2007.11150), r²SCAN put the d states of Zn and Cd 1.6 to 3.2 eV too high.", "Energies are from the Fermi level, and states are counted down to −17 eV. A shell may have gaps between its marks, so its centre is a mean and needn't be a level. Weight in a distant band can pull a mark far out, and the centre too.", "Densities of states are of both spins, and are converged to about 5%, except beside narrow peaks and in dips. Those at the Fermi level are averaged over about 0.1 eV, so beside a steep edge they take in its tail.", "The rest of the states lies in shells that aren't named, such as most elements' outer s, or in no orbital, as between the atoms. Most metals' empty p shells aren't projected on, so their neighbours' counts and shares take in part of that weight.", "The empty d shell of Ca is projected on for the shares, and not for the counts.", "The d shells of Ca and Sc are wide enough to take in part of the neighbours' states, so their weight in the filled states and at the Fermi level can be too high."], "values": {"filled_shells": {"Sc 3d": {"electrons_per_atom": 2.2, "centre_eV": -1.48, "lower_mark_eV": -4.5, "upper_mark_eV": -0.2}, "Zn 3d": {"electrons_per_atom": 10.0, "centre_eV": -7.2, "lower_mark_eV": -7.4, "upper_mark_eV": -7.0}}, "states_at_the_fermi_level_per_eV_per_atom": 0.59, "mean_states_per_eV_per_atom_in_ranges_from_the_fermi_level": {"−1.5 to 0 eV": 0.65, "−0.3 to 0 eV": 0.62, "0 to 0.3 eV": 0.56, "0 to 1.5 eV": 0.66}, "shares_at_the_fermi_level_percent": {"Sc 3d": 44, "Ca 3d": 21, "Zn 3d": 1, "the rest": 34}, "states_at_the_fermi_level_per_eV_per_atom_of_its_element": {"Ca 3d": 0.5, "Sc 3d": 1.02, "Zn 3d": 0.01}}, "structure": {"cell": {"a": 3.481, "c": 6.972}, "sites": [["Ca", "1a", 0, 0, 0], ["Sc", "1b", 0, 0, 0.5], ["Zn", "2h", 0.5, 0.5, 0.2911]], "relaxed_in": "r²SCAN", "starting_structure": "a calculated one from the Alexandria database"}, "ground_state": {"method": "r²SCAN", "program": "our DFT code", "energy_above_hull_meV_per_atom": 12, "magnetic_order": "none"}, "notes_on_the_results": {"notes": ["Within 1.5 eV of the Fermi level the density of states, per eV and atom and averaged over about 0.1 eV, is highest (1.07) at +1.45 eV. Within 1.5 eV of the Fermi level it is lowest (0.33) at the lower end of that range."]}, "run_times": {"this_property": ["Our DFT code, r²SCAN single point with density of states, 2 runs (4 atoms, 500 k-points, 3,610-point k-mesh for the density of states): 19 s each on 4 vCPUs (AMD EPYC).", "Of these, the runs added for the analysis of the shells (methods run: r²SCAN) used 76 vCPU-seconds.", "Of these, the runs added for the analysis of the Fermi level (methods run: r²SCAN) used 76 vCPU-seconds.", "A calculation may also rest on runs that weren't added for it."]}}